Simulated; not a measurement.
{"subject": "Diffusion of one Sb adatom at a close-packed step of Al(100)", "series": ["Adatoms at a close-packed step of Al(100), in which the adatom changes", "Sb adatoms at a close-packed step of metals' fcc (100) faces, in which the substrate's metal changes"], "substrate": "The cell has Al₈₀ and one adatom, in 11.28 × 12.93 Å at 84°, and is 23.8 Å high. It was cut from the fcc crystal (a = 3.990 Å in r²SCAN+rVV10), with close-packed rows along x, and its lowest 40 atoms are held. The slab is the vicinal (9 1 1) face, whose straight steps have no kinks and lie only four or five rows apart. The clean slab was relaxed in each semilocal method, also from one random shake, which found nothing lower by over 0.02 eV. No other reconstruction was tried, whatever the real face does.", "method": {"r²SCAN+rVV10": "Plane-wave PAW in the DFT code, with a cutoff of 450 eV (the middle of a smooth one), 3 × 3 k-points centred on Γ, Gaussian smearing of 0.15 eV extrapolated to zero, and a dipole correction. Sites and saddles were run without spin, unless a test of each found a lower magnetic state. Each site and saddle is converged to 0.03 eV/Å on DFT's own forces, and each saddle's DFT curvature along its path is negative or nearly zero, unless a doubt says otherwise. Forces had an SCF tolerance of 1e-6 eV an atom, which is looser than the default. Each energy had the default, and the program's search for lower electronic states.", "PBEsol": "Converged in the same way at its own lattice constant (+0.6%), with a cutoff of 420 eV. Its points began at r²SCAN+rVV10's, and it had no search of its own for other sites or paths.", "RPBE": "Converged in the same way at its own lattice constant (+1.9%), with a cutoff of 420 eV. Its points began at r²SCAN+rVV10's, and it had no search of its own for other sites or paths.", "search": "The learned potential PET-MAD-S v1.6.0, corrected to this case's 40 r²SCAN+rVV10 points, proposed the structures. From 20 unlike places it found 5 sites and traced 7 paths between sites, and 3 exchanges with one surface atom, of which DFT followed the lowest if it came within about 0.6 eV of the hops. Every energy here is DFT's, but which sites a saddle joins, and the stability of each point in other directions, rest on that corrected potential.", "left_out": "The energies have no zero-point or thermal part, and no spin–orbit coupling. The cell is neutral, and the surface has no defects but those named."}, "known_errors": ["Against 5 measured barriers along steps, r²SCAN+rVV10's median error is 35% (0.27 eV), and against 10 measured Ehrlich–Schwoebel barriers it is 0.15 eV (120% of their mean size), with 0.68 eV the worst. PBEsol's are 39% and 136%, and RPBE's 30% and 98%. Always guessing the median measured value would err by 18% and 0.05 eV (44%), so both miss our marks. It was noticed afterwards that one measured descent probably counts from a trap at the step's brink. Counted so, r²SCAN+rVV10's median error falls to 0.10 eV (85%), which still misses. Real steps have kinks, at which descent can be easier. On flat faces, mostly of metals, r²SCAN+rVV10's barriers have a median error of 26% against 87 measurements, which misses our mark of 20%.", "Against 26 measured adsorption energies of metal atoms, nearly all on metals, r²SCAN+rVV10's median error is 26% (0.53 eV; always guessing the measured median gives 15%), and it binds too strongly in 21. That misses our mark of 10%.", "A harder search from other starts, begun on another potential, was made for 7 random cases of this sort (1 slower one had not ended, and may do worse). It changed none of 27 barriers by over 0.03 eV, and 1 more had a value in only one of the searches. Rearranged structures are only met by chance, and it met one over 0.1 eV below the usual search's lowest in none of those cases.", "In 4 random cases at steps, one more layer with a finer k-mesh and more vacuum changed barriers by a mean of 0.02 eV (4% of their mean size) and at most 0.05 eV, and adsorption energies by a mean of 0.01 eV (1% or less of their mean size) and at most 0.01 eV. It changed one case's Ehrlich–Schwoebel barriers by more, from +0.09 to -0.06 eV by a hop, and from -0.07 to -0.16 by exchange. Wider terraces weren't tried. "], "meanings": "An adsorption energy is from the clean slab and the free atom, and is negative where the atom binds. The terrace's hop runs along the step, between the first and second rows behind the edge's own. A barrier for descending counts from the lowest site at the brink, or from the terrace's if the brink has none. An Ehrlich–Schwoebel barrier is the descent's saddle less that of the terrace's hop. In an exchange the adatom takes the place of an atom of the edge, and pushes it out to the step's foot. Exchange on the terrace and along the foot isn't covered, though on some (100) faces it is the terrace's easier move.", "energies_eV": {"barrier for hopping on the terrace": {"r²SCAN+rVV10": 0.73, "PBEsol": 0.655, "RPBE": 0.611}, "barrier for hopping along the step's foot": {"r²SCAN+rVV10": 0.424, "PBEsol": 0.383, "RPBE": 0.365}, "barrier for descending by a hop": {"r²SCAN+rVV10": 0.938, "PBEsol": 0.895, "RPBE": 0.759}, "Ehrlich–Schwoebel barrier, by a hop": {"r²SCAN+rVV10": 0.216, "PBEsol": 0.238, "RPBE": 0.142}, "barrier for descending by exchange": {"r²SCAN+rVV10": 1.156, "PBEsol": 1.059, "RPBE": 1.026}, "Ehrlich–Schwoebel barrier, by exchange": {"r²SCAN+rVV10": 0.434, "PBEsol": 0.402, "RPBE": 0.408}, "energy at the step's foot, from the terrace": {"r²SCAN+rVV10": 0.004, "PBEsol": -0.063}, "adsorption energy at the step's foot": {"r²SCAN+rVV10": -3.615, "PBEsol": -3.902, "RPBE": -3.036}}, "agreement_between_methods": ["The barrier for hopping along the step's foot spans 0.059 eV among these 3 methods, or 15% of their mean size.", "They disagree on the sign of the energy at the step's foot, from the terrace.", "The adsorption energy at the step's foot spans 0.866 eV among these 3 methods, or 25% of their mean size.", "Of descent by a hop and descent by exchange, descent by a hop is lower in r²SCAN+rVV10, PBEsol and RPBE."], "rates_per_second": {"about": "At 25, 100, 250 and 400 °C, for crossing one copy of that saddle from the site that its barrier counts from, by transition-state theory with no tunnelling or recrossing. Every method takes r²SCAN+rVV10's prefactors, which treat the adatom alone, on a held slab, as a quantum harmonic oscillator. The prefactors haven't been checked against measurements, and an error of 0.1 eV in a barrier changes a rate 49-fold at 25 °C and 5.6-fold at 400 °C.", "hopping on the terrace": {"prefactor": "1.9e12, 1.9e12, 1.9e12, 1.9e12 (from vibrations of 2.3, 2.4 and 4.1 THz at the site, and 2.7 and 4.5 THz across the saddle)", "r²SCAN+rVV10": "8.6e-1, 2.6e2, 1.7e5, 6.4e6", "PBEsol": "1.6e1, 2.7e3, 9.2e5, 2.3e7", "RPBE": "8.8e1, 1.0e4, 2.4e6, 5.0e7", "fastest_over_slowest": "1.0e2, 40, 14, 7.8"}, "hopping along the step's foot": {"prefactor": "2.2e12, 2.2e12, 2.2e12, 2.2e12 (from vibrations of 2.3, 2.3 and 3.7 THz at the site, and 2.2 and 3.9 THz across the saddle)", "r²SCAN+rVV10": "1.5e5, 4.1e6, 1.8e8, 1.5e9", "PBEsol": "7.4e5, 1.5e7, 4.5e8, 3.0e9", "RPBE": "1.5e6, 2.6e7, 6.7e8, 4.1e9", "fastest_over_slowest": "9.9, 6.3, 3.7, 2.8"}, "descending by a hop": {"prefactor": "1.6e12, 1.6e12, 1.6e12, 1.6e12 (from vibrations of 2.2, 2.3 and 4.2 THz at the site, and 3.1 and 4.4 THz across the saddle)", "r²SCAN+rVV10": "2.2e-4, 3.4e-1, 1.4e3, 1.5e5", "PBEsol": "1.2e-3, 1.3e0, 3.7e3, 3.1e5", "RPBE": "2.3e-1, 8.8e1, 7.7e4, 3.3e6", "fastest_over_slowest": "1.1e3, 2.6e2, 53, 22"}, "descending by exchange": {"prefactor": "1.9e12, 1.9e12, 1.9e12, 1.9e12 (assumed to be that for hopping on the terrace, so these rates may be tenfold off or more)", "r²SCAN+rVV10": "5.4e-8, 4.6e-4, 1.4e1, 4.1e3", "PBEsol": "2.4e-6, 9.3e-3, 1.2e2, 2.2e4", "RPBE": "8.5e-6, 2.6e-2, 2.4e2, 3.9e4", "fastest_over_slowest": "1.6e2, 57, 18, 9.4"}}, "sites_and_saddles_in_r²SCAN+rVV10": {"terrace site": {"nearest_neighbours_A": "1 Al at 2.76, 1 Al at 2.77, 2 Al at 2.81", "distance_beyond_the_edge's_row_A": -4.04, "height_over_the_edge's_row_A": 1.89, "most_displaced_atom_of_the_slab": "Al, by 0.11 Å", "adatom's_Hirshfeld_moment_muB": 0.0, "change_in_the_work_function_eV": 0.01, "atoms_around_the_adatom_A": "Sb 0.00 0.00 0.00; Al 1.46 1.66 -1.66; Al -1.47 1.65 -1.66; Al 1.43 -1.21 -2.09; Al -1.44 -1.21 -2.08; Al 0.00 0.53 -3.87"}, "saddle on the terrace": {"energy_over_the_terrace_site_eV": 0.73, "nearest_neighbours_A": "1 Al at 2.59, 1 Al at 2.63", "distance_beyond_the_edge's_row_A": -3.97, "height_over_the_edge's_row_A": 2.05, "most_displaced_atom_of_the_slab": "Al, by 0.24 Å", "adatom's_Hirshfeld_moment_muB": 0.0, "change_in_the_work_function_eV": 0.07, "adatom's_rough_share_of_the_motion_along_the_path": 0.91, "atoms_around_the_adatom_A": "Sb 0.00 0.00 0.00; Al -0.01 1.72 -1.93; Al -0.01 -1.29 -2.30; Al 2.83 1.51 -1.77; Al -2.83 1.52 -1.77; Al 2.84 -1.24 -2.24; Al -2.85 -1.23 -2.24"}, "site at the brink": {"energy_over_the_terrace_site_eV": 0.007, "nearest_neighbours_A": "1 Al at 2.75, 1 Al at 2.76, 1 Al at 2.82, 1 Al at 2.83", "distance_beyond_the_edge's_row_A": -1.17, "height_over_the_edge's_row_A": 1.87, "most_displaced_atom_of_the_slab": "Al, by 0.15 Å", "adatom's_Hirshfeld_moment_muB": 0.0, "change_in_the_work_function_eV": -0.02, "atoms_around_the_adatom_A": "Sb 0.00 0.00 0.00; Al -1.48 1.55 -1.73; Al 1.48 1.55 -1.73; Al -1.44 -1.27 -2.08; Al 1.44 -1.27 -2.07; Al 0.00 0.47 -3.88"}, "saddle of the descent by a hop": {"energy_over_the_terrace_site_eV": 0.945, "nearest_neighbours_A": "1 Al at 2.58, 1 Al at 2.59", "distance_beyond_the_edge's_row_A": 0.87, "height_over_the_edge's_row_A": 1.88, "most_displaced_atom_of_the_slab": "Al, by 0.18 Å", "adatom's_Hirshfeld_moment_muB": 0.0, "change_in_the_work_function_eV": 0.2, "adatom's_rough_share_of_the_motion_along_the_path": 0.81, "atoms_around_the_adatom_A": "Sb 0.00 0.00 0.00; Al 1.58 -0.54 -1.97; Al -1.58 -0.54 -1.97; Al -0.01 1.25 -3.50; Al 1.40 -3.32 -2.40; Al -1.41 -3.32 -2.40"}, "saddle of the descent by exchange": {"energy_over_the_terrace_site_eV": 1.164, "nearest_neighbours_A": "1 Al at 2.71, 1 Al at 2.74, 1 Al at 2.86", "distance_beyond_the_edge's_row_A": -0.01, "height_over_the_edge's_row_A": 1.65, "most_displaced_atom_of_the_slab": "Al, by 2.06 Å, with its neighbours 1 Al at 2.59, 1 Al at 2.63, 1 Sb at 2.74 Å", "adatom's_Hirshfeld_moment_muB": 0.0, "change_in_the_work_function_eV": 0.11, "adatom's_rough_share_of_the_motion_along_the_path": 0.28, "atoms_around_the_adatom_A": "Sb 0.00 0.00 0.00; Al 2.11 0.37 -1.66; Al -0.71 2.31 -1.31; Al -0.64 -2.06 -1.87; Al -3.45 0.35 -1.67; Al 2.15 -2.45 -2.05; Al 0.73 -0.70 -3.85; Al 0.80 2.09 -3.45"}, "site at the step's foot": {"energy_over_the_terrace_site_eV": 0.004, "nearest_neighbours_A": "2 Al at 2.80, 1 Al at 2.85, 1 Al at 2.86, 1 Al at 3.03", "distance_beyond_the_edge's_row_A": 3.04, "height_over_the_edge's_row_A": -0.0, "most_displaced_atom_of_the_slab": "Al, by 0.09 Å", "adatom's_Hirshfeld_moment_muB": 0.0, "change_in_the_work_function_eV": 0.0, "atoms_around_the_adatom_A": "Sb 0.00 0.00 0.00; Al 1.46 1.65 -1.73; Al -1.47 1.65 -1.72; Al 1.46 -1.21 -2.14; Al -1.46 -1.21 -2.14; Al 0.00 -3.00 -0.41; Al 0.00 0.53 -3.95; Al 2.84 -3.00 -0.48; Al -2.83 -3.01 -0.47"}, "saddle along the step's foot": {"energy_over_the_terrace_site_eV": 0.428, "nearest_neighbours_A": "1 Al at 2.68, 1 Al at 2.77, 1 Al at 2.97, 1 Al at 2.99", "distance_beyond_the_edge's_row_A": 2.45, "height_over_the_edge's_row_A": 0.32, "most_displaced_atom_of_the_slab": "Al, by 0.26 Å", "adatom's_Hirshfeld_moment_muB": 0.0, "change_in_the_work_function_eV": -0.01, "adatom's_rough_share_of_the_motion_along_the_path": 0.89, "atoms_around_the_adatom_A": "Sb 0.00 0.00 0.00; Al -0.53 -0.60 -2.55; Al 1.10 -2.46 -0.62; Al -0.49 2.24 -1.89; Al -1.88 -2.22 -0.67; Al 2.38 -0.53 -2.30; Al 2.35 2.25 -1.93; Al -3.36 -0.54 -2.38"}}, "clean_surface": {"work_function_eV": {"r²SCAN+rVV10": 4.39, "PBEsol": 4.31, "RPBE": 4.2}}, "free_atom": {"moment_muB": {"r²SCAN+rVV10": 3.0, "PBEsol": 3.0, "RPBE": 3.0}}, "run_times": ["r²SCAN+rVV10 relaxation of a bulk metal in the DFT code (1 atoms): 7 s on 8 vCPUs (AMD EPYC).", "r²SCAN+rVV10 relaxation of a clean slab (80 atoms): 227 s on 16 vCPUs (Intel Xeon 6975P-C).", "search for sites and paths on the learned potential PET-MAD-S v1.6.0 (81 atoms): 477 s on 8 vCPUs (AMD EPYC).", "r²SCAN+rVV10 single points that steer the search in the DFT code, 7 runs (81 atoms): 13 to 22 s each on one H100.", "search for sites and paths on the learned potential PET-MAD-S v1.6.0, corrected to the DFT points so far, 3 runs (81 atoms): 372 to 506 s each on 8 vCPUs (Intel Xeon).", "r²SCAN+rVV10 points that settle a minimum, and its search for lower states, in the DFT code, 3 runs (81 atoms): 23 to 36 s each on one H100.", "r²SCAN+rVV10 points that settle a saddle, and its search for lower states, in the DFT code, 5 runs (81 atoms): 31 to 53 s each on one H100.", "r²SCAN+rVV10 single point of a clean slab, with the search for lower states, in the DFT code (80 atoms): 194 s on 16 vCPUs (Intel Xeon).", "r²SCAN+rVV10 states of a free atom in the DFT code (1 atoms): 40 s on 8 vCPUs (AMD EPYC).", "r²SCAN+rVV10 single points for the adatom's vibrations in the DFT code, 6 runs (81 atoms): 16 to 21 s each on one H100.", "PBEsol relaxation of a bulk metal in the DFT code (1 atoms): 5 s on 8 vCPUs (AMD EPYC).", "PBEsol relaxation of a clean slab, 2 runs (80 atoms): 22 to 77 s each on 16 vCPUs (Intel Xeon).", "PBEsol single point of a clean slab, with the search for lower states, in the DFT code (80 atoms): 128 s on 16 vCPUs (Intel Xeon).", "PBEsol states of a free atom in the DFT code (1 atoms): 12 s on 8 vCPUs (AMD EPYC).", "PBEsol points that settle a minimum, and its search for lower states, in the DFT code, 3 runs (81 atoms): 22 to 35 s each on one H100.", "PBEsol points that settle a saddle, and its search for lower states, in the DFT code, 5 runs (81 atoms): 25 to 44 s each on one H100.", "RPBE relaxation of a bulk metal in the DFT code (1 atoms): 6 s on 8 vCPUs (AMD EPYC).", "RPBE relaxation of a clean slab, 2 runs (80 atoms): 27 to 114 s each on 16 vCPUs (Intel Xeon, Intel Xeon 6975P-C).", "RPBE single point of a clean slab, with the search for lower states, in the DFT code (80 atoms): 258 s on 16 vCPUs (AMD EPYC 9755).", "RPBE states of a free atom in the DFT code (1 atoms): 14 s on 8 vCPUs (AMD EPYC).", "RPBE points that settle a minimum, and its search for lower states, in the DFT code, 3 runs (81 atoms): 22 to 28 s each on one H100.", "RPBE points that settle a saddle, and its search for lower states, in the DFT code, 5 runs (81 atoms): 23 to 37 s each on one H100."]}